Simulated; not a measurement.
{"formula": "BaAl2O(BO3)2", "space_group": "R32", "property": "spin–orbit splittings at the band edges", "method": {"name": "r²SCAN with spin–orbit coupling", "program": "dft", "known_error": "In our tests on 11 semiconductors with no atom heavier than tellurium, r²SCAN's split-off energies were typically 5% under the measured ones (in Carrier and Wei, arXiv:cond-mat/0403409), while its gaps are usually too narrow, and its spin splittings have had only one test against measurement (Sakano et al., arXiv:1205.3005)."}, "notes": ["The bands, and so the gap, were made self-consistent with spin–orbit coupling, with no atom moved.", "Coordinates of k are in the reciprocal axes of the conventional cell.", "The remaining notes are on the crystal's structure and ground state.", "The gap in r²SCAN is typically 20 to 30% too narrow, by our tests."], "structure": {"cell": {"a": 5.022, "c": 24.523}, "sites": [["Ba", "3a", 0, 0, 0], ["Al", "6c", 0, 0, 0.4315], ["B", "6c", 0, 0, 0.2632], ["O", "3b", 0, 0, 0.5], ["O", "18f", 0.0269, 0.5749, 0.9328]], "relaxed_in": "r²SCAN", "starting_structure": "a calculated one from the Materials Project"}, "values": {"r²SCAN_gap_without_the_coupling_eV": 5.27, "r²SCAN_gap_with_the_coupling_eV": 5.27, "valence_top_at": "near k = (0.19, 0, 0.22)", "conduction_bottom_at": "Γ", "valence_spin_splitting_meV": 7, "conduction_spin_splitting_meV": 0, "conduction_spin_splitting_coefficient_α_eV_Å": "under 0.05"}, "measured": ["Measured: optical gap 6.19 eV."], "ground_state": {"method": "r²SCAN", "program": "dft", "energy_above_hull_meV_per_atom": 18, "magnetic_order": "none"}, "notes_on_the_results": {"notes": ["Without the coupling, neither edge is a threefold level that lies clear of the other bands, so no split-off energy is given.", "Spins at the valence edge: the band's two branches lie 6.6 meV apart. The edge is a valley away from the k-points at which time reversal makes them meet, so it has no Rashba coefficient.", "Spins at the conduction edge: the band's two branches lie within 1 meV of each other. Near Γ they have no splitting that is linear in k, or one with a coefficient under 0.05 eV Å."]}, "run_times": {"this_property": ["r²SCAN+SOC single point with band energies (12 atoms, 64 k-points, with a search for the band edges): 31 s on 16 vCPUs (AMD EPYC)."]}}